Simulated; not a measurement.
{"formula": "Hf5Se4", "space_group": "I4/m", "property": "band gap", "method": {"name": "HSE06, without phonons or spin–orbit coupling", "program": "dft", "known_error": "In our tests HSE06 closed several narrow gaps, of up to 0.3 eV, and an optical one of 0.75 eV. A zero can also be false where the real crystal has a lower symmetry."}, "notes": ["The calculation keeps the crystal's symmetry, so it could miss a gap that needs orbitals or charges to order, or atoms to pair."], "structure": {"cell": {"a": 10.432, "c": 3.504}, "sites": [["Hf", "2a", 0, 0, 0], ["Hf", "8h", 0.3026, 0.3658, 0], ["Se", "8h", 0.0517, 0.2741, 0]], "relaxed_in": "r²SCAN", "starting_structure": "a calculated one from the Alexandria database"}, "values": {"band_gap_eV": 0.0}, "ground_state": {"method": "r²SCAN", "program": "dft", "energy_above_hull_meV_per_atom": 138, "band_gap_eV": 0.0, "band_gap_with_spin_orbit_eV": 0.0, "magnetic_order": "none"}, "run_times": {"this_property": ["HSE06 single point with band energies (9 atoms, 81 k-points, bands at 10 k-points): 28 s on 16 vCPUs (AMD EPYC)."]}}